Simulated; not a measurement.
{"formula": "C7H10N2O6", "space_group": "P2_1", "property": "orbital make-up of the electronic states", "method": {"name": "r²SCAN+rVV10, with Löwdin's projections of the states", "program": "our DFT code", "known_error": "In our tests on 61 crystals, our DFT code and VASP agreed within 0.05 eV on a centre and 1 point on a share nine times in ten, but another choice of orbitals often changes a share by 10 to 60% of itself, and typically moves a centre by 0.1 eV, or by 0.3 for an early metal's d and 0.7 for a metal's p."}, "notes": ["Our DFT code projects the states on free atoms' orbitals, made orthogonal by Löwdin's method, and our own script averages over energy, so counts and shares are approximate.", "A shell's centre is the mean energy of the middle 80% of its filled states, over all its element's atoms, and its marks are the means around their 10% and 90% points. Its count includes its share of the bonds, so a formally empty shell has one too.", "Energies are from the valence-band top, and states are counted down to −12 eV. A shell may have gaps between its marks, so its centre is a mean and needn't be a level. Weight in a distant band can pull a mark far out, and the centre too.", "The shares of the highest filled and the lowest empty state are means over any states that are degenerate with them. Those within 0.3 eV can differ, since a flatter band nearby can outweigh that state.", "The rest of the states lies in shells that aren't named, such as most elements' outer s, or in no orbital, as between the atoms.", "The remaining notes are on the crystal's structure and ground state.", "In a crystal of molecules, the gap in r²SCAN+rVV10 was typically 35 to 45% narrower than by G₀W₀ in our tests."], "caution": "Some of these results are doubtful; see the notes after them.", "values": {"filled_shells": {"C 2p": {"electrons_per_atom": 2.4, "centre_eV": -5.19, "lower_mark_eV": -9.5, "upper_mark_eV": -0.5}, "H 1s": {"electrons_per_atom": 0.6, "centre_eV": -6.61, "lower_mark_eV": -10.3, "upper_mark_eV": -2.9}, "O 2p": {"electrons_per_atom": 4.7, "centre_eV": -3.27, "lower_mark_eV": -7.7, "upper_mark_eV": -0.5}, "N 2p": {"electrons_per_atom": 3.6, "centre_eV": -6.04, "lower_mark_eV": -10.7, "upper_mark_eV": -2.0}}, "shares_within_0.3_eV_of_the_valence_band_top_percent": {"C 2p": 51, "O 2p": 43, "N 2p": 2, "H 1s": 1, "the rest": 2}, "shares_within_0.3_eV_of_the_conduction_band_bottom_percent": {"C 2p": 54, "N 2p": 19, "O 2p": 17, "H 1s": 3, "the rest": 7}, "shares_of_the_highest_filled_state_percent": {"C 2p": 68, "O 2p": 27, "N 2p": 3, "H 1s": 1, "the rest": 1}, "shares_of_the_lowest_empty_state_percent": {"C 2p": 49, "O 2p": 27, "N 2p": 10, "H 1s": 5, "the rest": 8}}, "structure": {"cell": {"a": 7.554, "b": 6.656, "c": 8.882, "beta": 102.47}, "sites": [["C", "2a", 0.0229, 0, 0.2094], ["C", "2a", 0.0697, 0.3015, 0.7632], ["C", "2a", 0.2009, 0.9551, 0.161], ["C", "2a", 0.2492, 0.3492, 0.7209], ["C", "2a", 0.317, 0.8628, 0.673], ["C", "2a", 0.4108, 0.4808, 0.33], ["C", "2a", 0.4319, 0.4846, 0.1818], ["H", "2a", 0.0201, 0.1749, 0.561], ["H", "2a", 0.0644, 0.5794, 0.887], ["H", "2a", 0.0962, 0.2169, 0.8719], ["H", "2a", 0.1744, 0.1603, 0.3711], ["H", "2a", 0.1811, 0.8044, 0.6376], ["H", "2a", 0.2976, 0.5247, 0.378], ["H", "2a", 0.3374, 0.8947, 0.9111], ["H", "2a", 0.3427, 0.5346, 0.0776], ["H", "2a", 0.4019, 0.8962, 0.4649], ["H", "2a", 0.489, 0.4585, 0.7951], ["O", "2a", 0.0485, 0.1184, 0.3445], ["O", "2a", 0.0419, 0.6894, 0.3541], ["O", "2a", 0.1913, 0.881, 0.0307], ["O", "2a", 0.2744, 0.3149, 0.5921], ["O", "2a", 0.3451, -0.0008, 0.2585], ["O", "2a", 0.3688, 0.4312, 0.8327], ["N", "2a", 0.3981, 0.9104, 0.817], ["N", "2a", 0.4319, 0.9028, 0.5827]], "relaxed_in": "r²SCAN+rVV10", "starting_structure": "a measured one from the Crystallography Open Database"}, "ground_state": {"method": "r²SCAN+rVV10", "program": "our DFT code", "energy_above_hull_meV_per_atom": 189, "magnetic_order": "none"}, "notes_on_the_results": {"notes": ["What a shell has below the lowest energy that is counted, as in the 2s bands of N, O and F, is left out, so its count can be short. That limit may run through a band here, so the marks and centres of H 1s and N 2p may depend on it."]}, "run_times": {"this_property": ["Our DFT code, r²SCAN+rVV10 single point with density of states (50 atoms, 48 k-points, 504-point k-mesh for the density of states): 3.3 min on 16 vCPUs (Intel Xeon)."]}}